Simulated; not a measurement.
{"formula": "Nd3RuO7", "space_group": "Amm2", "property": "effective masses", "method": {"name": "r²SCAN without spin–orbit coupling or phonons, as the bare bands' conductivity masses, averaged over each edge's carriers at 300 K", "program": "Our DFT code and BoltzTraP2 26.3.1", "known_error": "We have no test on magnets or on bands as narrow as its holes', whose masses depend strongly on the functional, and whose real carriers often hop as small polarons."}, "notes": ["A carrier's mass is the harmonic mean over directions.", "The distance to the next band is the least at one k-point, among the states within 0.1 eV of the edge.", "The masses are averaged over magnetic domains.", "Real 4f levels, which are left out, can lie within the gap, and then take the place of a band edge.", "The moments are held in their order, which a real crystal may have lost at 300 K. Another order, even of nearly the same energy, can halve or double a heavy mass.", "Values are capped at 50 mₑ. A heavier mass is only rough, and the interpolation's noise can make it far too light.", "The remaining notes are on the crystal's structure and ground state.", "Nd is calculated as trivalent, with its 4f electrons held in the core, so their moment and levels are left out. Its PAW file is pslibrary's, regenerated with an added f projector that was set by agreement with VASP.", "r²SCAN can choose the wrong magnetic order, or give one to a crystal that really has none."], "caution": "Some of these results are doubtful; see the notes after them.", "structure": {"cell": {"a": 7.514, "b": 10.922, "c": 7.504}, "sites": [["Nd", "4c", 0.2475, 0, 0], ["Nd", "4d", 0, 0.2184, 0.3386], ["Nd", "4e", 0.5, 0.2252, 0.7234], ["Ru", "4c", 0.2515, 0, 0.5347], ["O", "2a", 0, 0, 0.4583], ["O", "2b", 0.5, 0, 0.6216], ["O", "4d", 0, 0.1331, 0.0582], ["O", "4e", 0.5, 0.1308, 0.0027], ["O", "8f", 0.2111, 0.1248, 0.7229], ["O", "8f", 0.2934, 0.127, 0.3628]], "relaxed_in": "r²SCAN", "starting_structure": "a calculated one from the Materials Project"}, "values": {"electron_mass_mₑ": 2.4, "electron_masses_by_direction_mₑ": {"along a": 1.1, "along b": 5.1, "along c": 9.9}, "electron_density_of_states_mass_mₑ": 3.4, "effective_density_of_conduction_states_at_300_K_per_cm3": 1.6e+20, "distance_to_the_next_conduction_band_of_its_spin_eV": 0.01, "hole_mass_mₑ": 13, "hole_masses_by_direction_mₑ": {"along b": 7.5, "along c": 11, "along a": "over 50"}, "hole_density_of_states_mass_mₑ": 9.5, "effective_density_of_valence_states_at_300_K_per_cm3": 7.3e+20, "distance_to_the_next_valence_band_of_its_spin_eV": 0.0}, "ground_state": {"method": "r²SCAN", "program": "our DFT code", "energy_above_hull_meV_per_atom": 0, "magnetic_order_without_4f_moments": "antiferromagnetic"}, "notes_on_the_results": {"notes": ["Holes: 7.49 mₑ along b, 11.2 along c and 60 along a, with a harmonic mean of 12.5. Their density-of-states mass, with all bands and valleys, is 9.50 mₑ. At the edge's own wavevector, the next band of its spin lies 0.10 eV lower. Among the states within 0.1 eV of the edge, that vertical distance falls to zero.", "The gap of these bands, 1.25 eV, is well under HSE06's, 2.52, so their edges may be other states than the real ones, or have other shapes.", "The magnetic cell is twice as large as the crystal's primitive cell. That folds the bands, so the next band can be the same one, brought from another wavevector.", "The remaining notes are on the crystal's structure and ground state.", "The crystal's relaxation began in space group Cmcm with 22 atoms in the primitive cell, and didn't keep that symmetry.", "The pattern of the opposed spins is in doubt, since the order that was lowest in rougher runs seems to lack a change of structure by which the ground state gained.", "Without a U, the gap in r²SCAN of a compound with moments on an open d shell can be several times too narrow.", "The ground state leaves out spin–orbit coupling, which is strong on Ru, and can change or remove the moments, and with them the order and any gap."]}, "run_times": {"this_property": ["Our DFT code, r²SCAN single point with band energies, 8 runs (44 atoms, 96 k-points, spin-polarised): from 84 s (bands at 1 k-point) to 10 min (bands at 172 k-points) on 16 vCPUs, summing to 46 min.", "BoltzTraP2, band interpolation and Boltzmann transport (44 atoms, 24 bands, 383 irreducible k-points): 9 s on 4 vCPUs (AMD EPYC).", "Together these used 12 vCPU-hours."]}}